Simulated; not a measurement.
{"property": "how strain changes a point defect's energies", "host": "zinc-blende CdTe", "formula": "CdTe", "defect": "Zn on a site of Cd", "symbol": "Zn_Cd", "method": "Plane-wave PAW DFT, in a supercell of 256 sites with one k-point away from Γ, Gaussian smearing of 0.01 eV and no symmetry, at 0 K and without vibrations, dispersion or spin–orbit coupling. Each charge starts from its own lowest site, structure and spin, which a search of many sites, rebonded shapes and random moves had found in r²SCAN and HSE06, without strain. HSE06 relaxed the atoms to 0.005 eV/Å without strain, and to 0.01 at each strain of the series. DD-r²SCAN and r²SCAN each moved the atoms again, without strain. Each method has its own lattice and elastic constants, and its cutoff's middle is 390 eV in HSE06, 450 eV in DD-r²SCAN and 450 eV in r²SCAN. DD-r²SCAN is a dielectric-dependent global hybrid on r²SCAN, whose 13.3% of exact exchange is the inverse of r²SCAN's optical permittivity. Each relaxed cell was searched for lower electronic states. A strained one starts from the unstrained structure and magnetic order, so another form may come lower under strain. Dipoles come from the stress less the perfect supercell's, averaged over the defect's own symmetry.", "known_error": "Against measurements, and as a share of their mean size, HSE06 missed the volumes of 12 dopants in Si, Ge, GaAs and diamond by 20% on average, the pressure shifts of 16 levels in Si, Ge, GaAs and InP by 19%, and the traceless dipoles of 6 defects in Si and diamond by 26%, with every clear sign right. Most of those levels' shifts are largely the band's own. No other host was checked, and so no oxide or nitride.", "definitions": "Strain and stress are positive in tension. The conventional cell's a lies along x and its b in the plane of x and y, and tensors are listed as xx, yy, zz, yz, xz and xy. The elastic dipole is minus the formation energy's slope in the strain, with the atoms' chemical potentials fixed. The relaxation volume is that energy's slope in the pressure, where 1 Å³ is 6.24 meV/GPa. It's the crystal's change of volume at a fixed number of sites. An atom's listed neighbours are only its nearest, and may leave out bonds that are over about a tenth longer. Under biaxial strain the crystal is a film on the named plane with a free face, and under uniaxial stress a bar along the named direction with free sides, both by linear elasticity.", "notes": [], "host_crystal": {"space_group": "F-43m", "a_b_c_Å": {"HSE06": [6.564, 6.564, 6.564], "DD-r²SCAN": [6.542, 6.542, 6.542], "r²SCAN": [6.557, 6.557, 6.557]}, "volume_per_atom_Å3": {"HSE06": 35.35, "DD-r²SCAN": 34.99, "r²SCAN": 35.25}, "bulk_modulus_GPa": {"HSE06": 40, "DD-r²SCAN": 42, "r²SCAN": 40}, "elastic_constants_in_HSE06_GPa": {"C11": 52, "C12": 33, "C44": 20}, "band_gap_eV": {"HSE06": 1.5, "DD-r²SCAN": 1.83, "r²SCAN": 1.17}, "gap_under_pressure_meV_per_GPa": {"HSE06": 86.0, "DD-r²SCAN": 83.7, "r²SCAN": 79.7}}, "states": [{"charge": 0, "net_spin_μB": 0, "structure_in_HSE06": {"point_group_within_0.04_Å": "-43m", "in_words": "One Zn has 4 Te at 2.69 to 2.70 Å, and lies on a site of Cd, which in the perfect crystal has 4 neighbours at a mean 2.84 Å.", "nearest_atoms_Å": ["Zn 0.00 0.00 0.00", "Te -1.56 -1.56 -1.56", "Te 1.56 1.55 -1.56", "Te 1.56 -1.56 1.55", "Te -1.56 1.55 1.56"]}, "Bader_charges_and_volumes_in_HSE06": "Zn +0.66 e and 17.7 Å³; the perfect host's Cd +0.63 e and 24.9 Å³; the perfect host's Te -0.63 e and 45.7 Å³", "elastic_dipole_eV": {"HSE06": [-3.4, -3.4, -3.4, 0.0, 0.0, 0.0], "DD-r²SCAN": [-3.7, -3.7, -3.7, 0.0, 0.0, 0.0], "r²SCAN": [-3.7, -3.7, -3.7, 0.0, 0.0, 0.0]}, "relaxation_volume_Å3": {"HSE06": -13.9, "DD-r²SCAN": -14.3, "r²SCAN": -14.8}, "slopes_of_the_formation_energy": {"meV_per_%_of_biaxial_strain": {"(0 0 1)": {"HSE06": 24, "DD-r²SCAN": 25, "r²SCAN": 24}}, "meV_per_%_of_strain_under_uniaxial_stress": {"[1 1 0]": {"HSE06": 12, "DD-r²SCAN": 12, "r²SCAN": 12}}}}], "agreement_of_the_methods": "Each of the defect's volumes and slopes has 3 methods. Of the 3 that aren't close to zero, they agree on every sign, and their range is a median 3% of the largest size.", "series_in_HSE06": {"hydrostatic_pressure": {"volume_change_%": [-1.5, 0.0, 1.5], "pressure_GPa": [0.61, 0.0, -0.57], "band_gap_eV": [1.552, 1.501, 1.45], "charge_0": {"change_in_formation_energy_meV": [-52, 0, 50], "mean_distance_from_Zn_to_its_4_nearest_Te_Å": [2.682, 2.695, 2.709]}}, "biaxial_strain_on_(0 0 1)": {"strain_%": [-2.0, -1.0, 0.0, 1.0, 2.0], "stress_GPa": [-0.88, -0.43, 0.0, 0.41, 0.79], "volume_change_per_unit_strain": 0.7, "band_gap_eV": [1.487, 1.497, 1.501, 1.427, 1.356], "charge_0": {"change_in_formation_energy_meV": [-47, -24, 0, 24, 50], "mean_distance_from_Zn_to_its_4_nearest_Te_Å": [2.682, 2.689, 2.695, 2.702, 2.709]}}, "uniaxial_stress_along_[1 1 0]": {"strain_%": [-1.0, 0.0, 1.0], "stress_GPa": [-0.42, 0.0, 0.41], "volume_change_per_unit_strain": 0.35, "band_gap_eV": [1.472, 1.501, 1.464], "charge_0": {"change_in_formation_energy_meV": [-12, 0, 12], "mean_distance_from_Zn_to_its_4_nearest_Te_Å": [2.691, 2.695, 2.699]}}}, "run_times": ["HSE06 relaxation and search for lower states of the perfect supercell, in the DFT code (256 atoms): 171 s on one H100.", "HSE06 relaxation and search for lower states, in the DFT code (256 atoms): 188 s on one H100.", "HSE06 relaxations and searches for lower states under strain of the perfect supercell, in the DFT code, 3 runs (256 atoms): 313 to 651 s each on one H100.", "HSE06 relaxations and searches for lower states under strain, in the DFT code (256 atoms): 1,289 s on one H100.", "DD-r²SCAN relaxation and search for lower states of the perfect supercell, in the DFT code (256 atoms): 246 s on one H100.", "DD-r²SCAN relaxation and search for lower states, in the DFT code (256 atoms): 253 s on one H100.", "r²SCAN relaxation and search for lower states of the perfect supercell, in the DFT code (256 atoms): 874 s on 32 vCPUs (Intel Xeon).", "r²SCAN relaxation and search for lower states, in the DFT code (256 atoms): 695 s on 32 vCPUs (Intel Xeon 6975P-C)."]}